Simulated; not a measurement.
{"formula": "PrZn11", "space_group": "I4_1/amd", "property": "relaxed structure and formation energy", "method": {"name": "r²SCAN", "program": "our DFT code", "known_error": "On compounds of trivalent lanthanides with 4f in the core in our tests, it missed measured volumes by 1.5% and five formation enthalpies by 0.1 eV per atom on average. Its competing phases and elements may have used any of our builds. Put on one zero, their energies agreed within 0.13 meV per atom in nine of ten, but about one magnetic run in fifty ended in another state."}, "notes": ["A learned potential took the relaxation's first steps, and DFT finished it. No distortion of lower symmetry was looked for, except any that an order of spins or orbitals brings, so the crystal may be unstable against one.", "The hull is built from a list of measured and predicted phases of these elements, in the same method. Most of those were relaxed by a learned potential and then loosely by DFT, which in a few left the potential's cell as it was.", "The states at the Fermi level are averaged over about 0.1 eV.", "A label such as Zn1 counts that element's sites, in the structure's order.", "The formation energy is relative to double hcp Pr and hcp Zn.", "Pr is calculated as trivalent, with its 4f electrons held in the core, so their moment and levels are left out. Its PAW file is pslibrary's, regenerated with an added f projector that was set by agreement with VASP.", "Holding 4f in the core leaves false steps in formation energy from one lanthanide to the next. The energy above the hull mostly cancels these steps. A frozen 4f shell overstates the lanthanides' contraction."], "caution": "Some of these results are doubtful; see the notes after them.", "values": {"formation_energy_eV_per_atom": -0.26, "energy_above_hull_meV_per_atom": 0, "band_gap_eV": 0.0, "states_at_fermi_level_per_eV_per_atom": 0.23, "unenhanced_sommerfeld_coefficient_mJ_per_K2_per_mol_of_atoms": 0.53, "density_g_per_cm3": 7.65, "volume_Å3_per_atom": 15.56, "magnetic_order_without_4f_moments": "none", "dimensions_of_bonding": 3, "is_polar": false, "nearest_neighbours_Å": {"Zn–Zn": 2.57, "Pr–Zn": 3.25}, "neighbours": {"Pr": "22 Zn at 3.25 to 3.65 Å", "Zn1": "12 Zn (4 at 2.76 and 8 at 2.85 Å) and 2 Pr at 3.38 Å", "Zn2": "10 Zn (4 at 2.57, 4 at 2.59 and 2 at 2.76 Å) and 2 Pr at 3.65 Å", "Zn3": "10 Zn at 2.57 to 2.92 Å and 2 Pr at 3.25 and 3.37 Å"}, "lowest_mixture_of_other_formulas": [{"formula": "PrZn13", "space_group": "Fm-3c", "share_of_atoms": 0.648, "formation_energy_eV_per_atom": -0.234, "structure_is_by_analogy": true}, {"formula": "Pr2Zn17", "space_group": "R-3m", "share_of_atoms": 0.352, "formation_energy_eV_per_atom": -0.3, "structure_is_from": "the Materials Project"}], "energy_above_that_mixture_meV_per_atom": -3}, "measured": ["Measured: density 7.35 g/cm³ (BaCd11 type, X-ray density, X-ray powder diffraction)."], "structure": {"origin_choice": 2, "cell": {"a": 10.509, "c": 6.762}, "sites": [["Pr", "4a", 0, 0.75, 0.125], ["Zn", "4b", 0, 0.25, 0.375], ["Zn", "8d", 0, 0, 0.5], ["Zn", "32i", 0.1226, 0.0442, 0.1791]], "relaxed_in": "r²SCAN", "before_relaxation": {"source": "a calculated one from the Materials Project", "space_group": "I4_1/amd", "origin_choice": 2, "cell": {"a": 10.515, "c": 6.762}, "sites": [["Pr", "4a", 0, 0.75, 0.125], ["Zn", "4b", 0, 0.25, 0.375], ["Zn", "8d", 0, 0, 0.5], ["Zn", "32i", 0.1223, 0.0445, 0.1784]]}}, "notes_on_the_results": {"notes": ["Learned potentials relaxed some other structures of this formula and put them higher, and DFT didn't calculate them, so one may still be lower. The nearest is in space group Pm-3m, and is estimated to lie about 30 meV per atom higher.", "The relaxed crystal is itself among the listed phases, one from the Materials Project, and the Materials Project or the COD lists a sample in its space group.", "No lower state came from starting with parallel spins."]}, "run_times": {"relaxation_and_ground_state": ["The learned potential PET-OMat, first guess at the structure, which DFT may not use (24 atoms): 11 s on 4 vCPUs (AMD EPYC).", "Our DFT code, r²SCAN single point, 2 runs (24 atoms): 21 s (96 k-points, light settings) and 27 s (32 k-points, spin-polarised) on 4 vCPUs (AMD EPYC).", "Our DFT code, r²SCAN single point, 3 runs (24 atoms): from 10 s (96 k-points, spin-polarised, light settings) to 18 s (256 k-points) on 16 vCPUs (AMD EPYC), summing to 42 s.", "Our DFT code, r²SCAN relaxation (24 atoms, 96 k-points, 4 steps): 11 s on 16 vCPUs (AMD EPYC).", "Our DFT code, r²SCAN single point with band energies (24 atoms, 160 k-points, bands at 81 k-points): 24 s on 16 vCPUs (AMD EPYC).", "Together these used 24 vCPU-minutes."]}}